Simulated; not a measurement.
{"formula": "Y3Ni7Si2", "space_group": "R-3m", "property": "optical response and colour of a metal", "method": {"name": "r²SCAN", "program": "dft", "known_error": "In our tests on 21 metals, its reflectance near 633 nm missed the measured one by 4 percentage points in the median, but by 19 to 28 in copper, TiN and AuAl₂, and in an earlier test by 38 in VN."}, "notes": ["The spectrum is that of independent particles, without local fields or spin–orbit coupling. The free electrons' damping isn't calculated, but taken as 0.1 eV. The transitions between bands are smeared by 0.1 eV, and their lifetimes, which would smooth peaks and dips, are left out.", "A reflectance is a flat surface's at normal incidence, and the colour is that of its mirror reflection in daylight. They and ε are means over polarisations. The film is free-standing and has that mean ε, and the sunlight is AM1.5G. The sphere is far smaller than the wavelength, and a value for a range is a mean over photon energy.", "The lowest plasmon is taken as the first energy at which ε₁ rises through zero with an ε₂ under 2, or under 5 if that zero is sharp. The strongest peak of energy loss can lie far higher. Over 8 eV ε₁ often grazes zero, so the plasmon can be many eV wide, and another zero could have counted. Its energy hasn't been tested against measurement."], "values": {"unscreened_plasma_energy_of_free_electrons_eV": 3.32, "least_unscreened_plasma_energy_over_polarisations_eV": 2.97, "polarisation_of_plasmon_and_onset": "along c", "lowest_plasmon_eV": 14.84, "interband_onset_eV": null, "reflectance_percent": {"450 nm": 46, "550 nm": 55, "633 nm": 61, "650 nm": 60}, "permittivity_at_633_nm": {"ε1": -6.6, "ε2": 20}, "interband_ε2": {"0.5 eV": 70, "0.75 eV": 54, "1 eV": 39, "1.25 eV": 28, "1.5 eV": 26, "2 eV": 19, "3 eV": 11, "5 eV": 7.5}, "plasmonic_quality_−ε1/ε2_at_633_nm": 0.34, "colour_CIELAB": {"L*": 79, "a*": 3, "b*": 9, "C*": 10}, "sunlight_absorbed_by_an_opaque_piece_percent": 40, "daylight_through_a_10_nm_film_percent": 30, "width_of_hyperbolic_range_eV": 0.0, "absorption_of_a_small_sphere_in_water_um2_per_um3": {"400 to 700 nm": 19, "700 to 1350 nm": 5.0}, "mean_interband_ε2_from_800_to_2500_nm": 41}, "structure": {"cell": {"a": 5.106, "c": 23.051}, "sites": [["Y", "3a", 0, 0, 0], ["Y", "6c", 0, 0, 0.1419], ["Ni", "3b", 0, 0, 0.5], ["Ni", "18h", 0.1645, 0.8355, 0.4108], ["Si", "6c", 0, 0, 0.3318]], "relaxed_in": "r²SCAN", "starting_structure": "a calculated one from the Alexandria database"}, "ground_state": {"method": "r²SCAN", "program": "dft", "energy_above_hull_meV_per_atom": 48, "magnetic_order": "none"}, "notes_on_the_results": {"notes": ["The free electrons' plasma energy is 3.32 eV (3.0 across c and 3.9 along c). The plasmon is given for light polarised along c, where the crystal conducts best. That polarisation's ε₁ first rises through zero at 3.91 eV, but with an ε₂ of 8.4 that is too damped to count as a plasmon. The lowest zero that is sharp, or has little loss, is the plasmon at 14.84 eV.", "For light polarised along c, the ε₂ of the transitions between bands is already over 1 at 0.3 eV, the lowest energy that is looked at, so no onset is given. A clear window, in which it stays under 1 just above the plasmon, is looked for only where the plasmon lies under 5 eV.", "At 633 nm, depending on the polarisation, it reflects 59% across c and 65% along c, a contrast of 6 points.", "The absorption of a small sphere of it in water has no strong, clear peak between 0.5 and 5 eV, but rises to 64 μm² per μm³ by 5 eV. The sphere's plasmon needs ε₁ near −3.5 and a small ε₂.", "From 2.72 eV to 3.72 eV, ε₁ is negative for one polarisation and positive for another, and that is the widest of several such stretches. But to count as hyperbolic it has to be larger in size than ε₂ in both, and no such range is 0.05 eV wide. Within that stretch it comes nearest at 3.04 eV, where ε is 1.3 + 11i across c and −3.9 + 13i along c."]}, "run_times": {"this_property": ["r²SCAN single point with independent-particle optics (12 atoms, 392 k-points, 189 bands, k·p interpolation between the k-points): 2.3 min on 4 vCPUs (AMD EPYC)."]}}